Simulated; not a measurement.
{"step": "Si–Si + H₂ → Si–H + H–Si", "site": "a vacancy of O", "place": "0.4 Å into the amorphous SiO₂ from interface 3, the second interface of SiO₂ with HfO₂", "stack": "HfO₂/SiO₂ on Si(110)", "model": "The clean cell has 290 atoms and is 10.9 × 11.5 Å in the plane. It repeats 15 Å of Si, 5 Å of amorphous SiO₂, 10 Å of amorphous HfO₂ and 5 Å of amorphous SiO₂, with no vacuum. The cell is a periodic stack of 15 Å of Si(110), at its own r²SCAN lattice in the plane, and 10 Å of amorphous HfO₂, of about 8.9 g/cm³, with 5 Å of amorphous SiO₂ between them on each side. The channel's two faces have 20 Si–O and 4 Si–H bonds. The film has just enough oxygen to close every shell. The learned potentials NEP89 and PET-MAD melted the film and cooled it over about 160 ps, with restraints that kept the faces' chosen bonds, the layers and a small dipole, and kept it from crystallising. It was chosen from several such quenches for a clean gap and a weak field in the channel, in r²SCAN. r²SCAN made and undid 24 defects in it, to let it settle, and relaxed its atoms and its period. A real interface has many local structures, and this is only one model.", "method": "Plane-wave PAW DFT in our DFT code, with waves that fade out about a cutoff of 510 eV and end at 561, the one k-point (¼, ¼, ¼) and 0.01 eV of Gaussian smearing. A model of springs sketched routes for this step, with its possible partners and the sides from which they meet. A learned potential followed those, and proposed 3 routes. The meta-GGA r²SCAN took a single point at each one's top, and relaxed the ends of each, with all atoms free in a fixed lattice. It ran a climbing-image nudged elastic band of five inner images on 1 of them. The screened hybrid HSE06 then relaxed that route's ends and band again. The values in the double range-separated hybrid HISS are single points on HSE06's structures. The values in r²SCAN+rVV10 and the GGA RPBE are single points on r²SCAN's structures. The periodic images of each stage's fitted dipole are removed by this study's own model of layered dielectrics. Every functional's start, top and end were solved with a search for lower electronic states. This is one step at one site of one model, and another mechanism can be lower. The energies have no vibrations, tunnelling or temperature.", "known_errors": "Against 10 measured activation energies of H₂'s reaction with dangling bonds and of the H's loss, with zero-point terms, HSE06 was 0.35 eV off on average (16% of their size). That missed our marks, but beat predicting no change between like cases. The others' mean misses were: HISS 0.36 eV (17%), r²SCAN 0.39 eV (18%). At the Si and Ge of a channel, its barriers counted from H₂ in the gas were on average 0.33 eV too low (21%), and its energies to free an H atom 0.48 eV too high (18%). Some of the measured barriers count from H₂ dissolved in the oxide, which could move that first error by 0.1 eV (6%) either way. Those are all in Si, SiGe, SiC or SiO₂, and no other material's, passivant's or step's energy was checked. In 162 cases drawn at random, a wider search from another seed found a top over 0.1 eV lower in r²SCAN for 11, by up to 1.05 eV (65% of its barrier). In 124 cases, VASP's r²SCAN barrier on the same structures differed by 0.01 eV on average (0.9%). A site alone was relaxed once from the clean stack's structure, with no search for lower forms. ", "notes": ["In r²SCAN another route's start, with the reactants placed otherwise, lies 0.33 eV under this one's, so the barrier from there is that much higher."], "conventions": "The reaction energy is the end's less the start's. Each is this route's own local minimum, with the reactants or the products side by side, and their lowest form can lie well under it. Atoms keep their numbers in the clean stack, but for added ones and the site's own H, which follow those, and z runs across the layers. Each near atom is given in one periodic image, so a bond may cross the cell's edge. An IAO charge is an atom's charge in our DFT code's intrinsic atomic orbitals.", "bonds_in_HSE06": {"broken": ["Si134–Si200", "H291–H292"], "formed": ["Si134–H291", "Si200–H292"]}, "barrier_eV": {"HSE06": 2.28, "HISS": 2.48, "r²SCAN": 2.18, "r²SCAN+rVV10": 2.18, "RPBE": 2.05}, "reverse_barrier_eV": {"HSE06": 2.54, "HISS": 2.8, "r²SCAN": 2.44, "r²SCAN+rVV10": 2.4, "RPBE": 2.3}, "reaction_energy_eV": {"HSE06": -0.25, "HISS": -0.32, "r²SCAN": -0.26, "r²SCAN+rVV10": -0.23, "RPBE": -0.25}, "eV over the neutral site alone and H₂ in the gas": {"start": {"HSE06": 0.4, "HISS": 0.34, "r²SCAN": 0.31, "r²SCAN+rVV10": 0.18, "RPBE": 0.74}, "top": {"HSE06": 2.68, "HISS": 2.82, "r²SCAN": 2.49, "r²SCAN+rVV10": 2.36, "RPBE": 2.8}, "end": {"HSE06": 0.14, "HISS": 0.02, "r²SCAN": 0.05, "r²SCAN+rVV10": -0.04, "RPBE": 0.49}}, "agreement_of_the_functionals": {"spread_of_the_barrier": "0.43 eV, or 19% of HSE06's barrier", "all_give_the_reaction_energy_one_sign": true}, "paths": {"HSE06": {"distance_along_it_angstrom": [0.0, 1.06, 2.33, 3.39, 4.52, 5.59, 6.59], "uncorrected_energy_eV": [0.0, 0.25, 2.28, 1.18, 0.46, -0.14, -0.25], "lengths_angstrom": {"Si134–Si200": [2.38, 2.41, 2.81, 3.21, 3.35, 3.35, 3.38], "Si134–H291": [2.55, 2.51, 2.04, 1.62, 1.5, 1.47, 1.46], "Si200–H292": [2.89, 2.42, 1.8, 1.49, 1.44, 1.45, 1.45], "H291–H292": [0.75, 0.74, 1.24, 1.96, 2.02, 2.14, 2.2]}}, "r²SCAN": {"distance_along_it_angstrom": [0.0, 1.12, 2.32, 3.27, 4.51, 5.49, 6.53], "uncorrected_energy_eV": [0.0, 0.32, 2.18, 1.15, 0.41, -0.14, -0.26], "lengths_angstrom": {"Si134–Si200": [2.38, 2.41, 2.81, 3.17, 3.33, 3.34, 3.38], "Si134–H291": [2.56, 2.46, 2.02, 1.66, 1.5, 1.47, 1.46], "Si200–H292": [2.89, 2.38, 1.8, 1.51, 1.44, 1.45, 1.45], "H291–H292": [0.75, 0.74, 1.24, 1.95, 2.05, 2.15, 2.23]}}}, "hydrogen's_vibrations_in_r²SCAN": {"moving_atoms_with_all_others_held": ["H291", "H292"], "harmonic_modes_per_cm": {"start": [284, 407, 450, 567, 609, 4312], "top": ["1016i", 807, 976, 1063, 1141, 1823], "end": [774, 850, 883, 1075, 2299, 2381], "H₂ in the gas": [4437]}, "zero_point_energy_to_add_eV": {"barrier": {"H": -0.051, "D": -0.036}, "top_over_H₂_in_the_gas": {"H": 0.09, "D": 0.06}, "reverse_barrier": {"H": -0.152, "D": -0.108}, "reaction_energy": {"H": 0.101, "D": 0.072}}}, "rates": {"about": "Estimates as (kT/h) exp(−barrier/kT), with any zero-point term above, and with no entropy or tunnelling. They are for atoms that already lie as at that end, so the supply of a reactant isn't in them. A barrier under 0.15 eV has none, nor has a path with no top between its ends, or an end that is held or that lies over a dip. The isotope ratio is from the harmonic partition functions of the modes above. An error of 0.1 eV is a factor of 18 at 125 °C, and of 6 at 400 °C.", "forward at 125 °C": {"log10_per_second": {"HSE06": -15.3, "HISS": -17.8, "r²SCAN": -14.0, "r²SCAN+rVV10": -14.0, "RPBE": -12.4}, "spread_in_decades": 5.4, "rate_over_that_with_D_for_every_moving_H": 2.7}, "forward at 400 °C": {"log10_per_second": {"HSE06": -3.5, "HISS": -5.0, "r²SCAN": -2.8, "r²SCAN+rVV10": -2.8, "RPBE": -1.8}, "spread_in_decades": 3.2, "rate_over_that_with_D_for_every_moving_H": 2.3}, "reverse at 125 °C": {"log10_per_second": {"HSE06": -17.3, "HISS": -20.6, "r²SCAN": -16.0, "r²SCAN+rVV10": -15.5, "RPBE": -14.3}, "spread_in_decades": 6.3, "rate_over_that_with_D_for_every_moving_H": 3.8}, "reverse at 400 °C": {"log10_per_second": {"HSE06": -4.7, "HISS": -6.7, "r²SCAN": -4.0, "r²SCAN+rVV10": -3.7, "RPBE": -2.9}, "spread_in_decades": 3.8, "rate_over_that_with_D_for_every_moving_H": 2.3}}, "electrons_in_HSE06": {"gap of Si, eV": 1.13, "start": {"iao_charges": {"H291": -0.05, "H292": 0.05, "Si200": 1.34, "Si134": 1.37}, "localised orbitals over the valence edge of Si": [{"eV": -2.37, "spin": "both", "filling": 1.0, "largest_shares": {"Si200": 0.2, "Si134": 0.18, "O201": 0.12, "O279": 0.06}}]}, "top": {"iao_charges": {"H291": -0.26, "H292": -0.02, "Si200": 1.51, "Si134": 1.53}, "localised orbitals over the valence edge of Si": [{"eV": -1.41, "spin": "both", "filling": 1.0, "largest_shares": {"H291": 0.36, "H292": 0.09, "Si200": 0.08, "O201": 0.06}}]}, "end": {"iao_charges": {"H291": -0.21, "H292": -0.18, "Si200": 1.56, "Si134": 1.52}}}, "ends_in_HSE06": {"start": [{"atom": "H291", "bonds_angstrom": {"H292": 0.747}}, {"atom": "H292", "bonds_angstrom": {"H291": 0.747}}, {"atom": "Si200", "bonds_angstrom": {"O240": 1.632, "O154": 1.636, "O279": 1.656, "Si134": 2.382}, "bond_angles_degrees": [103.2, 103.2, 107.2, 113.1, 114.8, 115.4]}, {"atom": "Si134", "bonds_angstrom": {"O201": 1.622, "O245": 1.629, "O147": 1.633, "Si200": 2.382}, "bond_angles_degrees": [104.3, 104.8, 108.5, 109.3, 113.7, 116.2]}], "end": [{"atom": "H291", "bonds_angstrom": {"Si134": 1.462}}, {"atom": "H292", "bonds_angstrom": {"Si200": 1.451}}, {"atom": "Si200", "bonds_angstrom": {"H292": 1.451, "O240": 1.611, "O154": 1.616, "O279": 1.634}, "bond_angles_degrees": [104.4, 104.9, 109.7, 110.5, 113.2, 113.7]}, {"atom": "Si134", "bonds_angstrom": {"H291": 1.462, "O201": 1.615, "O245": 1.618, "O147": 1.637}, "bond_angles_degrees": [102.8, 107.9, 109.3, 111.5, 112.0, 112.8]}]}, "near_atoms_in_HSE06_angstrom": {"start": {"H292": [-0.85, -0.12, -1.53], "H291": [-0.83, -0.69, -1.06], "Si134": [-0.1, -0.45, 1.37], "Si200": [0.5, 1.62, 0.35], "O279": [1.34, 1.48, -1.07], "O201": [0.78, -1.63, 0.7], "O245": [-1.68, -0.85, 1.3], "O240": [-0.93, 2.38, 0.18], "O157": [1.9, -1.43, -1.83], "O147": [0.19, -0.23, 2.96], "Hf188": [0.8, -3.04, -0.7], "O154": [1.46, 2.59, 1.25], "O173": [-1.7, 1.25, -2.66], "Hf258": [3.03, 0.26, -1.38], "O156": [-3.62, -0.2, -0.75], "O248": [-0.36, -2.72, -2.39], "O162": [3.68, 0.16, 0.41], "O221": [0.5, 0.3, -3.79], "Hf198": [-3.5, -1.46, 0.95], "Hf238": [-3.31, 1.53, -1.76], "Hf255": [0.81, -1.54, -3.64], "Si151": [-1.66, 3.83, 0.27], "Si141": [0.63, -0.98, 4.3], "Hf285": [1.78, 3.3, -2.6], "Si197": [1.71, 3.64, 2.44], "Si214": [4.35, -0.3, 1.83], "Hf218": [-0.75, 1.78, -4.37], "O130": [1.48, 4.53, -1.17], "O138": [3.96, 0.74, 2.98]}, "top, those over 0.1 Å from the start": {"H292": [0.0, 0.0, 0.0], "H291": [-0.35, -1.05, -0.56], "Si134": [-0.11, -0.77, 1.45], "Si200": [0.55, 1.69, 0.28], "O201": [1.0, -1.88, 1.1], "O245": [-1.68, -1.08, 1.49], "O157": [1.87, -1.33, -1.77], "Hf188": [0.75, -2.9, -0.65]}, "end, those over 0.1 Å from the start": {"H292": [1.03, 0.69, 1.01], "H291": [-1.14, 0.36, 0.77], "Si134": [-0.65, -0.78, 1.55], "Si200": [0.89, 1.97, 0.34], "O279": [1.5, 1.73, -1.16], "O201": [0.46, -1.62, 0.74], "O245": [-2.0, -1.64, 1.8], "O240": [-0.62, 2.54, 0.33], "O157": [1.82, -1.28, -1.74], "O147": [-0.12, -0.25, 3.01], "O154": [1.84, 2.97, 1.18], "O173": [-1.62, 1.17, -2.55], "Hf258": [3.09, 0.3, -1.47], "O156": [-3.61, -0.3, -0.67], "O248": [-0.36, -2.62, -2.37], "O162": [3.71, 0.29, 0.33], "O221": [0.65, 0.4, -3.71], "Hf198": [-3.77, -1.61, 1.04], "Hf238": [-3.29, 1.43, -1.72], "Si151": [-1.57, 3.85, 0.34], "Si141": [0.5, -0.91, 4.33], "Si197": [1.85, 3.86, 2.51], "Si214": [4.26, -0.15, 1.8], "Hf218": [-0.72, 1.78, -4.26], "O130": [1.48, 4.63, -1.21], "O138": [3.8, 0.9, 2.93]}}, "run_times": ["r²SCAN relaxation in our DFT code (290 atoms): 198 s on 16 vCPUs (AMD EPYC).", "r²SCAN single point with a search for lower states in our DFT code, 5 runs (289 to 291 atoms): 184 to 474 s each on 32 vCPUs (AMD EPYC, Intel Xeon).", "sketches of the reaction's routes from a model of springs: 3 s on 2 vCPUs (AMD EPYC).", "searches for saddles and their ends with a learned potential, and not DFT (291 atoms): 37 s on one shared H100.", "r²SCAN single point in our DFT code, 3 runs (291 atoms): 84 to 266 s each on 16 vCPUs (AMD EPYC, Intel Xeon).", "r²SCAN relaxation of a reaction's end in our DFT code, 7 runs (289 to 291 atoms): 181 to 615 s each on 16 vCPUs (AMD EPYC, Intel Xeon, Intel Xeon Platinum 8488C).", "r²SCAN elastic band in our DFT code (291 atoms): 1,586 s on 32 vCPUs (AMD EPYC 9755).", "HSE06 relaxation in our DFT code (290 atoms): 464 s on 32 vCPUs (AMD EPYC).", "HSE06 single point with a search for lower states in our DFT code (290 atoms): 86 s on one H200.", "HSE06 relaxation of a reaction's end in our DFT code, 2 runs (291 atoms): 460 to 943 s each on 32 vCPUs (Intel Xeon).", "HSE06 elastic band in our DFT code (291 atoms): 210 s on one H100.", "HSE06 single point with a search for lower states in our DFT code, 4 runs (289 to 291 atoms): 69 to 72 s each on one H100.", "HSE06 relaxation of a reaction's end in our DFT code (289 atoms): 24 s on one H100.", "HISS single point with a search for lower states in our DFT code, 4 runs (289 to 291 atoms): 92 to 93 s each on one H100.", "HISS single point with a search for lower states in our DFT code (290 atoms): 100 s on one H200.", "RPBE single point with a search for lower states in our DFT code, 5 runs (289 to 291 atoms): 107 to 176 s each on 32 vCPUs (AMD EPYC, Intel Xeon).", "r²SCAN+rVV10 single point with a search for lower states in our DFT code, 5 runs (289 to 291 atoms): 116 to 180 s each on 32 vCPUs (AMD EPYC, Intel Xeon).", "r²SCAN displacements of hydrogen in our DFT code, 3 runs (291 atoms): 599 to 1,684 s each on 16 vCPUs (AMD EPYC, Intel Xeon)."]}